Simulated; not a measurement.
{"formula": "ZrNiAs", "space_group": "P6_3/mmc", "property": "relaxed structure and formation energy", "method": {"name": "r²SCAN", "program": "dft", "known_error": "On compounds other than oxides and halides in our tests, it missed measured formation enthalpies by 0.06 eV per atom and volumes by 1.6% on average. Its competing phases and elements may have used any of our builds. Put on one zero, their energies agreed within 0.13 meV per atom in nine of ten, but about one magnetic run in fifty ended in another state."}, "notes": ["A learned potential took the relaxation's first steps, and DFT finished it. No distortion of lower symmetry was looked for, except any that an order of spins or orbitals brings, so the crystal may be unstable against one.", "The hull is built from a list of measured and predicted phases of these elements, in the same method. Most of those were relaxed by a learned potential and then loosely by DFT, which in a few left the potential's cell as it was.", "In our tests the cohesive energies of 22 transition metals missed by 0.4 eV per atom on average, and a compound carries its elements' errors in proportion.", "The states at the Fermi level are averaged over about 0.1 eV.", "A label such as Zr1 counts that element's sites, in the structure's order.", "The formation energy is relative to ω-Zr (lower in r²SCAN than its usual form), ferromagnetic fcc Ni and black As (not its usual form)."], "structure": {"cell": {"a": 3.936, "c": 14.213}, "sites": [["Zr", "2a", 0, 0, 0], ["Zr", "2b", 0, 0, 0.25], ["Ni", "4f", "1/3", "2/3", 0.1527], ["As", "4f", "1/3", "2/3", 0.6163]], "relaxed_in": "r²SCAN", "before_relaxation": {"source": "a calculated one from the Alexandria database", "space_group": "P6_3/mmc", "cell": {"a": 3.979, "c": 14.178}, "sites": [["Zr", "2a", 0, 0, 0], ["Zr", "2b", 0, 0, 0.25], ["Ni", "4f", "1/3", "2/3", 0.1512], ["As", "4f", "1/3", "2/3", 0.6167]]}}, "values": {"formation_energy_eV_per_atom": -0.983, "energy_above_hull_meV_per_atom": 0, "cohesive_energy_eV_per_atom": 5.39, "band_gap_eV": 0.0, "states_at_fermi_level_per_eV_per_atom": 0.09, "unenhanced_sommerfeld_coefficient_mJ_per_K2_per_mol_of_atoms": 0.22, "density_g_per_cm3": 7.83, "volume_Å3_per_atom": 15.89, "magnetic_order": "none", "dimensions_of_bonding": 3, "is_polar": false, "nearest_neighbours_Å": {"Ni–As": 2.33, "Zr–Ni": 2.66, "Zr–As": 2.81}, "neighbours": {"Zr1": "6 As at 2.81 Å, 6 Ni at 3.14 Å and 2 Zr at 3.55 Å [ZrAs₆ octahedron]", "Zr2": "6 Ni at 2.66 Å, 6 As at 2.96 Å and 2 Zr at 3.55 Å", "Ni": "3 As at 2.33 Å, 6 Zr (3 at 2.66 and 3 at 3.14 Å) and 1 Ni at 2.77 Å", "As": "3 Ni at 2.33 Å and 6 Zr (3 at 2.81 and 3 at 2.96 Å)"}, "lowest_mixture_of_other_formulas": [{"formula": "Zr2NiAs2", "space_group": "P6_3/mmc", "share_of_atoms": 0.637, "formation_energy_eV_per_atom": -1.142, "structure_is_from": "the Materials Project"}, {"formula": "Zr3Ni7As4", "space_group": "C2/m", "share_of_atoms": 0.275, "formation_energy_eV_per_atom": -0.725, "structure_is_by_analogy": true}, {"formula": "Zr2Ni7", "space_group": "C2/m", "share_of_atoms": 0.088, "formation_energy_eV_per_atom": -0.402, "structure_is_from": "the Materials Project"}], "energy_above_that_mixture_meV_per_atom": -21}, "notes_on_the_results": {"notes": ["Through its 6 As, each Zr shares faces with 2 Zr, edges with 6 Zr and 6 Ni, and corners with 12 Zr (Zr–As–Zr 133°) and 6 Ni. Through its 3 As, Ni shares edges with 6 Zr, and corners with 6 Zr and 6 Ni (Ni–As–Ni 115°).", "Another structure of this formula, one from Alexandria in space group Imm2, lies 20 meV per atom above the crystal.", "No lower state came from starting with parallel spins.", "It has no gap, as the valence and conduction bands overlap, by at least 0.30 eV."]}, "run_times": {"relaxation_and_ground_state": ["The learned potential PET-OMat, first guess at the structure, which DFT may not use (12 atoms): 11 s on 4 vCPUs (AMD EPYC).", "r²SCAN single point, 5 runs (12 atoms): from 8 s (243 k-points, light settings) to 28 s (243 k-points, spin-polarised, light settings) on 4 vCPUs (Intel Xeon), summing to 1.7 min.", "r²SCAN relaxation (12 atoms, 300 k-points, 6 steps): 9 s on 16 vCPUs (AMD EPYC).", "r²SCAN single point with band energies, 2 runs (12 atoms, 300 k-points): 12 s (bands at 123 k-points) and 15 s (bands at 358 k-points) on 16 vCPUs.", "r²SCAN single point with band energies, 2 runs (12 atoms, 300 k-points): 12 s (bands at 8 k-points) and 17 s (bands at 14 k-points) on 4 vCPUs (Intel Xeon).", "Together these used 19 vCPU-minutes."]}}